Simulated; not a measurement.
{"formula": "BiCrGeO6", "space_group": "P4_2nm", "property": "band gap and magnetic moments under pressure", "method": {"name": "r²SCAN+U (U = 1 eV on Cr), from cells of slightly less and more volume with the shape and atoms relaxed, at 0 K", "program": "dft", "known_error": "In our tests of r²SCAN on nine mostly stiff crystals without moments, the gap's dE/d ln V was on average 1.0 eV from the measured one and its dE/dP 7 meV per GPa, though a soft crystal's error per GPa can be many times that, and those tests say nothing of a magnet's slopes."}, "notes": ["The slopes leave out spin–orbit coupling, which can change them.", "The remaining notes are on the crystal's structure and ground state.", "In our tests on oxides, the gap in r²SCAN with a U missed measured ones by 0.5 eV on average, and was about as often too wide as too narrow.", "r²SCAN+U can choose the wrong magnetic order, or give one to a crystal that really has none."], "structure": {"cell": {"a": 4.622, "c": 9.208}, "sites": [["Bi", "2a", 0, 0, 0], ["Cr", "2a", 0, 0, 0.3327], ["Ge", "2a", 0, 0, 0.6667], ["O", "4c", 0.1795, 0.1795, 0.5056], ["O", "4c", 0.1956, 0.1956, 0.8194], ["O", "4c", 0.206, 0.206, 0.1741]], "relaxed_in": "r²SCAN+U (U = 1 eV on Cr)", "starting_structure": "a calculated one from the Alexandria database"}, "values": {"gap_slope_with_pressure_meV_per_GPa": 20.6, "gap_slope_with_log_volume_eV": -4.14, "least_direct_gap_slope_with_log_volume_eV": -4.15, "log_moment_slope_with_log_volume": 0.2, "hydrostatic_bulk_modulus_GPa": 201}, "ground_state": {"method": "r²SCAN+U", "program": "dft", "energy_above_hull_meV_per_atom": 97, "band_gap_eV": 0.63, "band_gap_with_spin_orbit_eV": 0.66, "magnetic_order": "antiferromagnetic"}, "notes_on_the_results": {"notes": ["With 2% less and more volume (steps of 0.02 in ln V), and the shape and atoms relaxed, in the same magnetic order, the pressure changes by +4.23 and −3.81 GPa, which is a bulk modulus of 201 GPa. Each 1% of volume changes a by 0.41% and c by 0.19%.", "The r²SCAN+U gap changes by +86 meV when squeezed and by −80 meV when stretched, so dE/d ln V is −4.14 eV and dE/dP is 20.6 meV per GPa.", "The least direct gap changes by +85 meV when squeezed and by −81 meV when stretched, so its dE/d ln V is −4.15 eV and its dE/dP is 20.6 meV per GPa.", "The integral of the spin density's size, which is 0.35 μB per atom, changes by −0.39% when squeezed and by +0.42% when stretched, so d ln m/d ln V is 0.20."]}, "run_times": {"this_property": ["r²SCAN+U relaxation in a fixed cell, 5 runs (18 atoms, 192 k-points, spin-polarised): from 27 s (1 step) to 60 s (4 steps) on 16 vCPUs (AMD EPYC), summing to 3.4 min.", "r²SCAN+U single point with band energies, 3 runs (18 atoms, 192 k-points, spin-polarised): from 22 s to 23 s (both of those: bands at 42 k-points) on 16 vCPUs (AMD EPYC), summing to 67 s.", "Together these used 73 vCPU-minutes."]}}